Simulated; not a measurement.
{"reaction": "GaI3 + HF → GaFI2 + HI", "what": "Exchange of I in gallium triiodide with HF, in the gas", "about": "Each species is calculated as one uncharged molecule in vacuum, in its lowest form found, whatever its form in a real solid, liquid or vapour. Molecules are chosen to fill series, and some have never been made.", "series": ["Exchange of I in MI3 with HF, in the gas", "Exchange of X in GaX3 with HF, in the gas", "Exchange of I in GaI3 with a co-reactant, in the gas"], "method": {"program": "The DFT code, in Gaussian basis sets, with all electrons and scalar relativity (X2C).", "structures": "Shapes, conformers and spins were searched with the learned potential OrbMol-v2. The lowest few of each spin were then relaxed in PBE0-D3(BJ), which also gave the harmonic vibrations. That used x2c-TZVPPall on C and H, and the energies' basis on other atoms.", "energies": "Single points on those structures, each with a search for lower electronic states, in x2c-TZVPPall (quadruple zeta from K on) with added diffuse functions, and with no counterpoise correction. Open shells are unrestricted, and so is a singlet where that lowers it. Each species has the spin that is lowest in ωB97M-V, which is the main method. ωB97M(2) is a double hybrid.", "CCSD(T)": "On restricted Hartree–Fock orbitals, in x2c-TZVPPall, plus MP2's change on going to x2c-QZVPPall with added diffuse functions. Hf to Hg instead have cc-pwCVTZ-PP and cc-pwCVQZ-PP, with core potentials. The valence is correlated, with any shells just under it, and the rest is frozen. It isn't extrapolated to a complete basis.", "thermal_terms": "An ideal gas at 1 bar, of rigid rotors with PBE0-D3(BJ)'s unscaled harmonic vibrations. The entropy of modes under about 100 cm⁻¹ is damped by Grimme's formula. Only one conformer counts, so entropies and free energies of floppy molecules are rough. All the methods share these terms, and the spin–orbit shift.", "charges_and_bond_orders": "Intrinsic charges and spin populations come from the DFT code's own form of intrinsic atomic orbitals, and bond orders are Wiberg–Mayer indices in similar orbitals.", "spin_orbit_coupling": "Its shift is that of self-consistent two-component PBE0, in a triple-zeta basis with spin–orbit core potentials on heavy atoms. A light degenerate radical has its first-order lowering instead, and a free F, Cl or Br atom has its hydride's shift plus that lowering (an atom's from the DFT code's built-in PBE atom)."}, "check_against_measurements": "On 30 measured exchange enthalpies (nearly all the mean, per ligand, of replacing all of a centre's halides, methyls or hydrides with HF or water), ωB97M-V is off by a mean of 5 kJ/mol (11%), and passes the marks that were set beforehand. Its changes between like molecules are 19% off, and 58 of the 58 clear ones have the right sign. The other methods' mean errors are PBE0-D3(BJ) 15% on 32, r²SCAN-D4 10% on 32, ωB97M(2) 9.7%, CCSD(T) 7.6%. Cases that the two ωB97M functionals were probably fitted to don't count for those.", "check_of_the_search": "Of 139 random reactions that were searched again, with 2.5 times the effort and other random starts, 0 of 263 species and 2 of 32 saddles came out over 4 kJ/mol lower. The largest fall in a barrier was 41 kJ/mol (13%). The reaction enthalpies moved by a mean of 0.1 kJ/mol (0.04%). That leaves out 1 whose repeat hadn't ended.", "products_less_reactants": {"enthalpy_at_298_K_kJ_per_mol": {"ωB97M-V": 42.5, "PBE0-D3(BJ)": 53.9, "r²SCAN-D4": 40.2, "ωB97M(2)": 46.4, "CCSD(T)": 50.1}, "agreement": "The 5 values agree on its sign. They span 14 kJ/mol, or 32% of ωB97M-V's.", "its_parts_kJ_per_mol": {"ωB97M-V electronic energy": 50.2, "spin–orbit shift": 1.3, "PBE0-D3(BJ) zero-point energy": -7.3, "heating to 298 K": -1.7}, "PBE0-D3(BJ)_entropy_at_298_K_J_per_mol_K": 17, "ωB97M-V_Gibbs_energy_at_1_bar_kJ_per_mol": {"298 K": 37, "500 K": 33, "700 K": 28}, "D3(BJ)_dispersion's_part_of_PBE0's_value_kJ_per_mol": 6.2}, "barrier": {"path": "One step, in the reactant's spin, in which one molecule of the co-reactant binds to the centre, and passes a hydrogen to the leaving ligand's donor atom. No other mechanism was searched, and one may be faster. Any complex of the two reactants isn't calculated here. Where a Lewis acid meets a base such as NH3 or H2O, the barrier from their complex can be higher by 100 kJ/mol or more.", "search": "It's the lowest found in 16 tries with the learned potential OrbMol-v2, refined in PBE0-D3(BJ). It was followed downhill to both sides in PBE0-D3(BJ) too.", "check_against_measurements": "This kind of step is unchecked, as the check had no such case. A check on 9 measured activation energies (of β-hydride elimination from alkyls of B, Al and Ga, and of the decay of SiH4, Si2H6 and GeH4) missed its marks, as only 5 gave a saddle in PBE0. With ωB97M-V added for such saddles, 9 of the same cases give one, and ωB97M-V is off by a mean of 10 kJ/mol (6.3%), and most on Si2H6, whose saddle lies under its products. Its changes between like molecules are 83% off, and too few are clear for a verdict.", "notes": ["In enthalpy the saddle lies below the separate products, so parting those takes more than this barrier."], "from_the_separate_reactants_to_the_saddle_without_tunnelling": {"enthalpy_at_298_K_kJ_per_mol": {"ωB97M-V": 34.5, "PBE0-D3(BJ)": 33.8, "r²SCAN-D4": 18.8, "ωB97M(2)": 38.1, "CCSD(T)": 41.7}, "agreement": "The 5 values agree on its sign. They span 23 kJ/mol, or 66% of ωB97M-V's.", "its_parts_kJ_per_mol": {"ωB97M-V electronic energy": 44.2, "spin–orbit shift": 1.6, "PBE0-D3(BJ) zero-point energy": -6.8, "heating to 298 K": -4.5}, "PBE0-D3(BJ)_entropy_at_298_K_J_per_mol_K": -131, "ωB97M-V_Gibbs_energy_at_1_bar_kJ_per_mol": {"298 K": 74, "500 K": 101, "700 K": 128}, "D3(BJ)_dispersion's_part_of_PBE0's_value_kJ_per_mol": -5.6}, "saddle_in_PBE0-D3(BJ)": {"imaginary_wavenumber_cm⁻¹": 422, "breaking": [{"bond": "F–H", "length_Å": 1.466, "order": 0.17}, {"bond": "Ga–I", "length_Å": 2.848, "order": 0.46}], "forming": [{"bond": "I–H", "length_Å": 1.722, "order": 0.75}, {"bond": "Ga–F", "length_Å": 1.839, "order": 0.47}], "moving_hydrogen's_intrinsic_charge_e": 0.21, "centre's_intrinsic_charge_e": 0.53, "atoms_Å": "Ga 0.000 0.000 0.000; I -1.860 -1.608 -0.075; I 1.647 -0.588 2.247; I 1.430 0.608 -1.907; F -0.313 1.408 1.141; H 0.626 0.788 2.079"}}, "rates": {"method": "Transition-state theory for this one path, with no tunnelling or recrossing, for a free precursor molecule in 100 Pa of the co-reactant. It's capped where the step or its reverse would outrun the collisions of hard spheres 5 Å across. Where the two bind by over about 90 kJ/mol, most of the precursor can be held as their complex, and reacts more slowly than this. It's the forward rate alone, in the high-pressure limit, so a small molecule at a reactor's pressure can be far slower, and a surface far faster. The rates aren't checked against measurements, and an error of 10 kJ/mol changes one 8-fold at 300 °C. The methods share their entropies, whose error can be tenfold too, and isn't in the spread.", "200 °C": {"log10_of_the_rate_per_s": {"ωB97M-V": -0.7, "PBE0-D3(BJ)": -0.7, "r²SCAN-D4": 1.0, "ωB97M(2)": -1.1, "CCSD(T)": -1.5}, "spread_across_methods_in_powers_of_ten": 2.5, "in_ωB97M-V": {"set_by": "the saddle", "ΔH_kJ_per_mol": 34, "log10_of_the_prefactor_of_exp(−ΔH/RT)_per_s": 3.1}}, "300 °C": {"log10_of_the_rate_per_s": {"ωB97M-V": 0.0, "PBE0-D3(BJ)": 0.1, "r²SCAN-D4": 1.4, "ωB97M(2)": -0.3, "CCSD(T)": -0.7}, "spread_across_methods_in_powers_of_ten": 2.1, "in_ωB97M-V": {"set_by": "the saddle", "ΔH_kJ_per_mol": 35, "log10_of_the_prefactor_of_exp(−ΔH/RT)_per_s": 3.1}}, "400 °C": {"log10_of_the_rate_per_s": {"ωB97M-V": 0.5, "PBE0-D3(BJ)": 0.6, "r²SCAN-D4": 1.7, "ωB97M(2)": 0.2, "CCSD(T)": 0.0}, "spread_across_methods_in_powers_of_ten": 1.8, "in_ωB97M-V": {"set_by": "the saddle", "ΔH_kJ_per_mol": 35, "log10_of_the_prefactor_of_exp(−ΔH/RT)_per_s": 3.2}}}, "species": [{"species": "GaI3", "name": "gallium triiodide", "formula": "GaI3", "spin": "singlet", "starts_relaxed": {"by the learned potential": 16, "by DFT, until clearly higher": 3}, "in_PBE0-D3(BJ)": {"bonds_to_the_centre": [{"ligand": "I", "count": 3, "distances_Å": {"Ga–I": 2.462}, "bond_order": 1.11, "relaxed_force_constant_N_per_m": 173, "ligand's_intrinsic_charge_e": -0.09}], "angles_degrees": {"I–Ga–I": [120]}, "centre's_charge_e": {"intrinsic": 0.28, "Bader": 1.08}, "dipole_moment_D": 0.0, "highest_filled_level_eV": -7.79, "orbital_gap_eV": 5.17, "zero_point_energy_kJ_per_mol": 5.7, "entropy_at_298_K_J_per_mol_K": 375, "strongest_harmonic_infrared_bands_[cm⁻¹,km/mol]": [[287, 110]], "atoms_Å": "Ga 0.000 0.000 0.000; I -2.342 -0.759 -0.041; I 1.279 -0.065 2.103; I 1.063 0.825 -2.063"}}, {"species": "HF", "name": "hydrogen fluoride", "formula": "HF", "smiles": "F", "spin": "singlet"}, {"species": "GaFI2", "name": "fluorodiiodogallium", "formula": "FGaI2", "spin": "singlet", "starts_relaxed": {"by the learned potential": 16, "by DFT, until clearly higher": 3}, "in_PBE0-D3(BJ)": {"bonds_to_the_centre": [{"ligand": "F", "count": 1, "distances_Å": {"Ga–F": 1.735}, "bond_order": 0.68, "relaxed_force_constant_N_per_m": 419, "ligand's_intrinsic_charge_e": -0.55}, {"ligand": "I", "count": 2, "distances_Å": {"Ga–I": 2.445}, "bond_order": 1.15, "relaxed_force_constant_N_per_m": 184, "ligand's_intrinsic_charge_e": -0.09}], "angles_degrees": {"F–Ga–I": [117], "I–Ga–I": [126]}, "centre's_charge_e": {"intrinsic": 0.72, "Bader": 1.4}, "dipole_moment_D": 1.62, "highest_filled_level_eV": -8.14, "orbital_gap_eV": 5.66, "zero_point_energy_kJ_per_mol": 9.2, "entropy_at_298_K_J_per_mol_K": 360, "strongest_harmonic_infrared_bands_[cm⁻¹,km/mol]": [[126, 9], [145, 18], [203, 2], [306, 80], [692, 99]], "atoms_Å": "Ga 0.000 0.000 0.000; F 0.459 -1.060 -1.295; I 0.005 2.399 -0.473; I -0.594 -1.041 2.132"}}, {"species": "HI", "name": "hydrogen iodide", "formula": "HI", "smiles": "I", "spin": "singlet"}], "run_times": ["search over shapes, conformers and spins, with the learned potential OrbMol-v2, 4 runs (2 to 4 atoms): 10 to 17 s each on 4 vCPUs (AMD EPYC).", "PBE0-D3(BJ) relaxations and vibrations, in the DFT code, 4 runs (2 to 4 atoms): 4 to 396 s each on 4 vCPUs (AMD EPYC).", "single points in four functionals, with PBE0's charges and bond orders, in the DFT code, 4 runs (2 to 4 atoms): 8 to 88 s each on 4 vCPUs (AMD EPYC).", "PBE0 single points without and with spin–orbit coupling, in the DFT code, 5 runs (2 to 6 atoms): 3 to 18 s each on 4 vCPUs (AMD EPYC).", "CCSD(T) in a triple-zeta basis, and MP2 in a quadruple-zeta one, in the DFT code, 3 runs (4 to 6 atoms): 16 to 69 s each on 16 vCPUs (AMD EPYC).", "CCSD(T) in a triple-zeta basis, and MP2 in a quadruple-zeta one, in the DFT code, 2 runs (2 atoms): 3 s each on 4 vCPUs (AMD EPYC).", "search for the saddle point, with the learned potential OrbMol-v2 (6 atoms): 45 s on 4 vCPUs (Intel Xeon).", "PBE0-D3(BJ) saddle search and vibrations, in the DFT code (6 atoms): 542 s on 8 vCPUs (AMD EPYC).", "single points in four functionals, with PBE0's charges and bond orders, in the DFT code (6 atoms): 89 s on 8 vCPUs (AMD EPYC)."]}